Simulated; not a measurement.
{"formula": "ZnRe2O8", "space_group": "P-3m1", "property": "band gap", "method": {"name": "HSE06, without phonons or spin–orbit coupling, but for the values that name the coupling", "program": "dft"}, "notes": ["HSE06's band edges were sought on its k-mesh, at points where the ground state's bands lie at or near their edges, and where its own levels pointed to a narrower gap. So a place that symmetry doesn't fix is usually taken from those bands, and is only rough.", "The change that spin–orbit coupling makes to the gap is from HSE06 made self-consistent with it.", "Coordinates of k are in the reciprocal axes of the conventional cell."], "values": {"band_gap_eV": 5.58, "gap_type": "indirect", "valence_top_at": "Γ", "conduction_bottom_at": "near k = (0.42, 0, 0.43)", "least_direct_gap_eV": 5.65, "least_direct_gap_at": "L", "band_gap_with_spin_orbit_eV": 5.55, "least_direct_gap_with_spin_orbit_eV": 5.62}, "structure": {"cell": {"a": 5.714, "c": 6.002}, "sites": [["Zn", "1a", 0, 0, 0], ["Re", "2d", "1/3", "2/3", 0.2905], ["O", "2d", "1/3", "2/3", 0.5757], ["O", "6i", 0.1682, 0.8318, 0.1962]], "relaxed_in": "r²SCAN+rVV10", "starting_structure": "a calculated one from the Alexandria database"}, "ground_state": {"method": "r²SCAN+rVV10", "program": "dft", "energy_above_hull_meV_per_atom": 0, "band_gap_eV": 4.45, "band_gap_with_spin_orbit_eV": 4.4, "magnetic_order": "none"}, "notes_on_the_results": {"on_the_method": {"known_error": "In our tests on 35 oxides of early transition metals to which it gave over 4 eV, HSE06's gap was always wider than the measured one, mostly an edge of absorption, by 1.0 eV on average."}}, "run_times": {"this_property": ["HSE06 single point with band energies, 2 runs (11 atoms): 9 s (36 k-points, bands at 4 k-points) and 11 s (3×3×3 k-mesh, bands at 2 k-points) on 16 vCPUs (Intel Xeon).", "HSE06+SOC single point with band energies (11 atoms, 3×3×3 k-mesh, bands at 2 k-points): 32 s on 16 vCPUs (AMD EPYC).", "Together these used 14 vCPU-minutes."]}}